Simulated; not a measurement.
{"formula": "Ca2Al(OH)6I·2H2O", "space_group": "P1", "property": "electric field gradients and quadrupole couplings", "method": {"name": "r²SCAN+rVV10", "program": "dft", "known_error": "In our tests on 74 crystals, 83 quadrupole couplings of various elements lay typically 10% from the measured ones, and within 25% four times in five, though small ones can be far off."}, "notes": ["The gradients are for atoms at rest. Vzz is the tensor's principal value of largest size. A coupling is the size of eQVzz/h, for the isotope's tabulated quadrupole moment Q (Stone, IAEA, INDC(NDS)-0833, 2021). A site's number counts its element's sites in the structure's order.", "Spin–orbit coupling is left out, which can move the gradients at and beside I. In our tests it moved some heavy elements' by next to nothing, and Bi's in Bi₂Se₃ by over half.", "Our tests had no ²H. Where water or a CH₃, NH₃ or NH₄ group turns, a measured coupling is an average, and can be far smaller.", "The remaining notes are on the crystal's structure and ground state.", "The gap in r²SCAN+rVV10 is typically 20 to 30% too narrow, by our tests.", "With spin–orbit coupling a gap in r²SCAN+rVV10 is usually too narrow, so it needn't be nearer the real one than the gap without."], "structure": {"cell": {"a": 5.705, "b": 5.743, "c": 9.412, "alpha": 91.83, "beta": 108.19, "gamma": 119.62}, "sites": [["Ca", "1a", 0, 0, 0], ["Ca", "1a", 0.2441, 0.6163, 0.8712], ["Al", "1a", 0.6215, 0.3076, 0.9358], ["O", "1a", 0.0125, 0.411, 0.0497], ["O", "1a", 0.0479, 0.5225, 0.5943], ["O", "1a", 0.1728, 0.1099, 0.2769], ["O", "1a", 0.2303, 0.2033, 0.8214], ["O", "1a", 0.4556, 0.0473, 0.0512], ["O", "1a", 0.5958, 0.011, 0.8207], ["O", "1a", 0.6483, 0.6046, 0.0507], ["O", "1a", 0.7885, 0.5673, 0.8206], ["H", "1a", 0.113, 0.5267, 0.1515], ["H", "1a", 0.2674, 1.0214, 0.334], ["H", "1a", 0.1336, 0.0899, 0.7193], ["H", "1a", 0.1793, 0.6085, 0.5407], ["H", "1a", 0.294, 0.3018, 0.3314], ["H", "1a", 0.5763, 0.062, 0.1531], ["H", "1a", 0.6021, 0.0175, 0.7197], ["H", "1a", 0.6575, 0.6096, 0.1546], ["H", "1a", 0.6782, 0.5518, 0.716], ["H", "1a", 0.9127, 0.3337, 0.5356], ["I", "1a", 0.5826, 0.8165, 0.4354]], "relaxed_in": "r²SCAN+rVV10", "starting_structure": "a calculated one from the Materials Project"}, "values": {"sites": {"Ca1": {"Vzz_1e21_V_per_m2": -0.164, "asymmetry": 0.32, "isotope": "43Ca", "quadrupole_coupling_size_MHz": 0.162, "highest_NQR_line_MHz": 0.034}, "Ca2": {"Vzz_1e21_V_per_m2": 0.22, "asymmetry": 0.79, "isotope": "43Ca", "quadrupole_coupling_size_MHz": 0.217, "highest_NQR_line_MHz": 0.043}, "Al": {"Vzz_1e21_V_per_m2": 0.184, "asymmetry": 0.2, "isotope": "27Al", "quadrupole_coupling_size_MHz": 0.651, "highest_NQR_line_MHz": 0.194}, "O1": {"Vzz_1e21_V_per_m2": 12.9, "asymmetry": 0.28, "isotope": "17O", "quadrupole_coupling_size_MHz": 7.99, "highest_NQR_line_MHz": 2.36}, "O2": {"Vzz_1e21_V_per_m2": -15.0, "asymmetry": 0.76, "isotope": "17O", "quadrupole_coupling_size_MHz": 9.26, "highest_NQR_line_MHz": 2.55}, "O3": {"Vzz_1e21_V_per_m2": -15.0, "asymmetry": 0.77, "isotope": "17O", "quadrupole_coupling_size_MHz": 9.26, "highest_NQR_line_MHz": 2.55}, "O4": {"Vzz_1e21_V_per_m2": 13.1, "asymmetry": 0.29, "isotope": "17O", "quadrupole_coupling_size_MHz": 8.09, "highest_NQR_line_MHz": 2.39}, "O5": {"Vzz_1e21_V_per_m2": 13.0, "asymmetry": 0.3, "isotope": "17O", "quadrupole_coupling_size_MHz": 8.07, "highest_NQR_line_MHz": 2.38}, "O6": {"Vzz_1e21_V_per_m2": 12.9, "asymmetry": 0.29, "isotope": "17O", "quadrupole_coupling_size_MHz": 8.0, "highest_NQR_line_MHz": 2.36}, "O7": {"Vzz_1e21_V_per_m2": 13.2, "asymmetry": 0.28, "isotope": "17O", "quadrupole_coupling_size_MHz": 8.15, "highest_NQR_line_MHz": 2.41}, "O8": {"Vzz_1e21_V_per_m2": 13.2, "asymmetry": 0.29, "isotope": "17O", "quadrupole_coupling_size_MHz": 8.14, "highest_NQR_line_MHz": 2.4}, "H1": {"Vzz_1e21_V_per_m2": 4.43, "asymmetry": 0.02, "isotope": "2H", "quadrupole_coupling_size_MHz": 0.306, "highest_NQR_line_MHz": 0.231}, "H2": {"Vzz_1e21_V_per_m2": 3.91, "asymmetry": 0.13, "isotope": "2H", "quadrupole_coupling_size_MHz": 0.27, "highest_NQR_line_MHz": 0.211}, "H3": {"Vzz_1e21_V_per_m2": 4.48, "asymmetry": 0.03, "isotope": "2H", "quadrupole_coupling_size_MHz": 0.309, "highest_NQR_line_MHz": 0.234}, "H4": {"Vzz_1e21_V_per_m2": 3.89, "asymmetry": 0.13, "isotope": "2H", "quadrupole_coupling_size_MHz": 0.269, "highest_NQR_line_MHz": 0.211}, "H5": {"Vzz_1e21_V_per_m2": 3.93, "asymmetry": 0.13, "isotope": "2H", "quadrupole_coupling_size_MHz": 0.272, "highest_NQR_line_MHz": 0.212}, "H6": {"Vzz_1e21_V_per_m2": 4.48, "asymmetry": 0.03, "isotope": "2H", "quadrupole_coupling_size_MHz": 0.31, "highest_NQR_line_MHz": 0.234}, "H7": {"Vzz_1e21_V_per_m2": 4.43, "asymmetry": 0.02, "isotope": "2H", "quadrupole_coupling_size_MHz": 0.306, "highest_NQR_line_MHz": 0.232}, "H8": {"Vzz_1e21_V_per_m2": 4.5, "asymmetry": 0.02, "isotope": "2H", "quadrupole_coupling_size_MHz": 0.311, "highest_NQR_line_MHz": 0.235}, "H9": {"Vzz_1e21_V_per_m2": 4.51, "asymmetry": 0.02, "isotope": "2H", "quadrupole_coupling_size_MHz": 0.312, "highest_NQR_line_MHz": 0.236}, "H10": {"Vzz_1e21_V_per_m2": 3.94, "asymmetry": 0.13, "isotope": "2H", "quadrupole_coupling_size_MHz": 0.273, "highest_NQR_line_MHz": 0.213}, "I": {"Vzz_1e21_V_per_m2": 6.32, "asymmetry": 0.31, "Vzz_axis": "towards a neighbouring H", "isotope": "127I", "quadrupole_coupling_size_MHz": 105, "highest_NQR_line_MHz": 31.0}}}, "ground_state": {"method": "r²SCAN+rVV10", "program": "dft", "energy_above_hull_meV_per_atom": 0, "magnetic_order": "none"}, "notes_on_the_results": {"notes": ["By Löwdin's projections, I's p orbital along the axis of Vzz holds 1.82 electrons, and the two across it 1.87 each on average. These counts move charge from anions to cations, so they compare only between sites with like neighbours, and to about 0.03 electron. In our tests an imbalance of under 0.2 electron followed the gradient poorly."]}, "run_times": {"this_property": ["r²SCAN+rVV10 single point with electric field gradients (22 atoms, 168 k-points): 41 s on 16 vCPUs (Intel Xeon).", "r²SCAN+rVV10 single point (22 atoms, 168 k-points): 32 s on 16 vCPUs (Intel Xeon).", "Together these used 19 vCPU-minutes."]}}